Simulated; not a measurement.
{"formula": "Na2ThNpN4", "space_group": "P2/m", "property": "relaxed structure and formation energy", "method": {"name": "r²SCAN", "program": "dft", "known_error": "On compounds of Pa to Cm in our tests, with or without rVV10, it missed over 50 measured formation enthalpies by 0.07 to 0.08 eV per atom and 147 volumes by 2.2% on average. Its competing phases and elements may have used any of our builds."}, "notes": ["A learned potential took the relaxation's first steps, and DFT finished it. No distortion of lower symmetry was looked for, except any that an order of spins or orbitals brings, so the crystal may be unstable against one.", "The values with spin–orbit coupling rest on a further run, with no atom moved and the spins started along c. All the others leave it out. With Pa to Cm we haven't tested the coupling's effect on the formation energy against measurement, and it can differ much between functionals and between programs.", "In our tests the cohesive energies of Th to Cm missed by up to 1 eV per atom.", "A label such as Na1 counts that element's sites, in the structure's order.", "The formation energy is relative to bcc Na, fcc Th, α-Np and N₂ molecules.", "Our list of phases has no other structure of this formula, so none was compared.", "A partly filled 5f shell has several states in r²SCAN, and a calculation can end in one that is up to 0.1 eV per atom above the lowest, with another gap and another ranking of the magnetic orders.", "The moments on neptunium are the spins alone, without the orbital moment, which opposes the spin and is usually as large or larger. The real moments on neptunium, and their order, may be quite different, or they may vanish.", "Thorium and neptunium have no stable isotopes, so this crystal is radioactive.", "With spin–orbit coupling a gap in r²SCAN is usually too narrow, so it needn't be nearer the real one than the gap without.", "r²SCAN can choose the wrong magnetic order, or give one to a crystal that really has none."], "values": {"formation_energy_eV_per_atom": -1.141, "energy_above_hull_meV_per_atom": 15, "cohesive_energy_eV_per_atom": 5.09, "band_gap_eV": 1.01, "gap_is_direct": true, "least_direct_gap_eV": 1.01, "density_g_per_cm3": 7.6, "volume_Å3_per_atom": 15.59, "magnetic_order": "antiferromagnetic", "kind_of_order_is_decided_in_this_method": true, "net_moment_μB_per_formula_unit": 0.0, "formation_energy_with_spin_orbit_eV_per_atom": -1.17, "band_gap_with_spin_orbit_eV": 0.68, "dimensions_of_bonding": 3, "is_polar": false, "nearest_neighbours_Å": {"Np–N": 2.08, "Th–N": 2.42, "Na–N": 2.62}, "neighbours": {"Na1": "6 N (4 at 2.75 and 2 at 2.92 Å) [NaN₆ octahedron, angles 82 to 98°]", "Na2": "6 N (2 at 2.62 and 4 at 2.66 Å) [NaN₆ octahedron, angles 77 to 103°]", "Th": "6 N at 2.42 Å, 6 Na (2 at 3.48 and 4 at 3.49 Å), 4 Np at 3.57 Å and 2 Th at 3.59 Å", "Np": "6 N (2 at 2.08 and 4 at 2.28 Å), 6 Na (2 at 3.48 and 4 at 3.49 Å), 4 Th at 3.57 Å and 2 Np at 3.59 Å [NpN₆ octahedron, angles 76 to 104°]", "N1": "1 Np at 2.08 Å, 2 Th at 2.42 Å and 3 Na (2 at 2.66 and 1 at 2.92 Å)", "N2": "2 Np at 2.28 Å, 1 Th at 2.42 Å and 3 Na (1 at 2.62 and 2 at 2.75 Å)"}, "shortest_distances_of_other_pairs_Å": {"Na–Na": 3.57}, "lowest_mixture_of_other_formulas": [{"formula": "NaNpN2", "space_group": "C2/m", "share_of_atoms": 0.5, "formation_energy_eV_per_atom": -1.157, "structure_is_from": "OQMD"}, {"formula": "NaTh2N3", "space_group": "Immm", "share_of_atoms": 0.375, "formation_energy_eV_per_atom": -1.504, "structure_is_from": "our own calculations"}, {"formula": "NaN2", "space_group": "P4/mmm", "share_of_atoms": 0.094, "formation_energy_eV_per_atom": -0.142, "structure_is_from": "OQMD"}, {"formula": "Na", "share_of_atoms": 0.031}], "energy_above_that_mixture_meV_per_atom": 15}, "structure": {"cell": {"a": 5.996, "b": 3.593, "c": 6.169, "beta": 110.19}, "sites": [["Na", "1a", 0, 0, 0], ["Na", "1f", 0, 0.5, 0.5], ["Th", "1e", 0.5, 0.5, 0], ["Np", "1g", 0.5, 0, 0.5], ["N", "2m", 0.3185, 0, 0.7335], ["N", "2n", 0.3108, 0.5, 0.288]], "relaxed_in": "r²SCAN", "before_relaxation": {"source": "a calculated one from the Alexandria database", "space_group": "P2/m", "cell": {"a": 6.062, "b": 3.598, "c": 6.196, "beta": 110.24}, "sites": [["Na", "1a", 0, 0, 0], ["Na", "1f", 0, 0.5, 0.5], ["Th", "1e", 0.5, 0.5, 0], ["Np", "1g", 0.5, 0, 0.5], ["N", "2m", 0.3194, 0, 0.7349], ["N", "2n", 0.3144, 0.5, 0.2895]]}}, "notes_on_the_results": {"notes": ["The hull is built from a list of measured and predicted phases of these elements, in the same method. Most of those were relaxed by a learned potential and then loosely by DFT, which in a few left the potential's cell as it was. Where a further search of such a phase's structure and magnetic order ended lower and lowers the hull, that result counts.", "Through its 6 N, Na1 shares edges with 6 Na, 4 Th and 2 Np, and corners with 6 Np. Through its 6 N, Na2 shares edges with 6 Na, 2 Th and 4 Np, and corners with 6 Th. Through its 6 N, Th shares edges with 6 Na, 2 Th and 4 Np, and corners with 6 Na. Through its 6 N, Np shares edges with 6 Na, 4 Th and 2 Np, and corners with 6 Na.", "Its gap is called direct or indirect in the zone of the magnetic cell, which is twice as large as the crystal's primitive cell and folds its bands. r²SCAN puts the filled 5f levels of neptunium too high and the empty ones too low, so the real gap may be much wider than r²SCAN's."]}, "run_times": {"relaxation_and_ground_state": ["The learned potential PET-OMat, first guess at the structure, which DFT may not use (8 atoms): 6 s on 4 vCPUs (AMD EPYC).", "r²SCAN single point, 5 runs (8 atoms): from 5 s (144 k-points, light settings) to 32 s (160 k-points, spin-polarised, light settings) on 4 vCPUs, summing to 82 s.", "r²SCAN single point, 20 runs (spin-polarised): from 5 s (16 atoms, 72 k-points, light settings) to 57 s (32 atoms, 40 k-points, light settings) on 16 vCPUs, summing to 5.4 min.", "r²SCAN relaxation (8 atoms, 144 k-points, spin-polarised, 7 steps): 27 s on 16 vCPUs (AMD EPYC).", "r²SCAN single point with band energies, 3 runs (16 atoms, 160 k-points, spin-polarised): from 25 s (bands at 20 k-points) to 76 s (bands at 85 k-points) on 16 vCPUs (Intel Xeon), summing to 2.4 min.", "r²SCAN single point with band energies (16 atoms, 36 k-points, bands at 13 k-points, spin-polarised): 15 s on 4 vCPUs (AMD EPYC).", "r²SCAN+SOC single point with band energies, 2 runs (16 atoms, 36 k-points): 42 s (bands at 13 k-points) and 6.0 min (with a search for the band edges over many further k-points) on 16 vCPUs.", "Together these used 4.1 vCPU-hours."]}}